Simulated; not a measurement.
{"property": "XPS core-level shifts at a defect", "host": "β-Si₃N₄", "formula": "Si3N4", "space_group": "P6_3/m", "defect": "Ta on a site of Si", "symbol": "Ta_Si(+1)", "charge": 1, "series": ["Core-level shifts of the host's atoms around a guest on a site of Si in β-Si₃N₄"], "method": "Every value is calculated by DFT, and not measured, in the plane-wave PAW program VASP 6.6.1. The cell has 168 sites, on a lattice from r²SCAN in our DFT code, with one mean-value k-point, a cutoff of 410 eV and the PAW files N, Si_GW and Ta_pv. The start is the lowest state of this charge in an earlier search of many sites, shapes and spins, in r²SCAN and HSE06. Its relaxation is in the meta-GGA r²SCAN, as a closed shell. That state's bonds, charges and core levels are used to choose at most three atoms, within 5.5 Å of the defect. On that structure, r²SCAN, the screened hybrid HSE06 and the GGA PBEsol give each one's binding energy as the difference of two total energies (ΔSCF), without and with a whole core hole. Its electron leaves the cell, the valence electrons relax, and the atoms and the other core electrons are held. The hole has no spin, and there is no spin–orbit coupling. Such an energy holds a constant of the PAW file, so only its shift is given, from a reference in the same supercell. Our own code aligns each cell with the perfect one by its far atoms' core levels, and takes out the potential of a charged defect's images, as Kumagai and Oba's point charges (Phys. Rev. B 89, 195205) in the crystal's calculated static permittivity. Bader charges are from critic2, with the smooth valence density summed in the whole density's basins, so they can differ from all-electron ones. The warm-ups start from neutral atoms' density, which in a charged cell draws a harmless warning from VASP's mixer (BRMIX).", "definitions": "A positive shift is to a higher binding energy. It's that between two peaks of one sample, with one Fermi level, in the limit of few defects. A defect that moves the Fermi level also moves all the peaks together, which isn't counted. A charged defect's own potential is counted, with no screening by free carriers or by a nearby defect of the other sign. The initial-state part is from the Kohn–Sham core level in the ground state, and the screening part is the rest, which is negative where the electrons screen the hole better than at the reference. The final state is the one that an SCF with a closed shell reached, and there are no satellites, widths or intensities. Few atoms lie beside a dilute defect, so a shift doesn't show that its peak could be seen. A small v is a vacancy.", "lab_check": "This method missed its lab check, whose mark was a mean miss of 25%. On 36 shifts of a host's atom with one or two known bonds changed, r²SCAN's mean miss was 0.63 eV, or 56% of the measured shifts' mean size (59% in HSE06 and 52% in PBEsol). Of the 34 that were measured at 0.3 eV or more, it gave 33 the right sign and 1 almost no shift, but it gave the smaller shift of Si–H in silicon the wrong sign. All are lines of O, C, Si, Ge or As, so no metal's line was checked, and none was measured at a lone defect in a bulk crystal. They are of the same bond at a surface, at an interface or in a film, where its strain, screening and charge differ. Our shift was too large in 13 of the 14 where our defect was charged (mostly O–H), and too small in 15 of the 22 where it was neutral. On 6 shifts between two forms of a guest, mostly in heavily doped or implanted samples, r²SCAN's mean miss was 2.55 eV (89%), with every sign right. Most of that miss is from two shifts in SiO₂ between forms of opposite charge, which it made about 2.5 times too large.", "known_error": "In our tests in r²SCAN, a cell about twice as large moved 35 shifts at 16 charged defects by a mean 0.02 eV (1.5% of their mean size) and at most 0.08, and 12 shifts at 6 neutral ones by a mean 0.04 eV (6%) and at most 0.15, at a deep defect in silicon. A cutoff of 600 eV with harder PAW files for the light elements moved 20 shifts by a mean 0.01 eV (0.7%). Like atoms' core levels in the perfect cells differ by up to 0.04 eV, and mostly by under 0.01, so a shift of under 0.1 eV means little. Searching 47 defects again, with three times the random moves, found a state that was over 0.1 eV lower at 5 of their 154 stable charges (3%), all in oxides.", "notes": ["Ta's own line isn't given, as this defect is the reference for Ta's other forms in this crystal.", "In our tests on a few gas molecules, the frozen core of this PAW file for Si made Si 2p shifts about 10% larger than all-electron ΔSCF's in PySCF with bonds to F or Cl, and about 20% with bonds to O."], "lines": [{"line": "N 1s", "atom": "N5", "which": "the N whose bonds the defect changes most, or one of several such, which is on or near a site of its own, 1.9 Å from the nearest part of the defect", "neighbours_in_r²SCAN": "2 Si at 1.75 Å and 1 Ta at 1.92 Å", "Bader_charge_in_r²SCAN_e": -1.99, "against": "the line of N on the same kind of site in the perfect crystal", "shift_eV": {"r²SCAN": 0.69, "HSE06": 0.72, "PBEsol": 0.68}, "shift_from_the_mean_line_of_all_its_sites_eV": {"r²SCAN": 0.79, "HSE06": 0.82, "PBEsol": 0.78}, "agreement_between_methods": "The three methods agree on the sign. They span 0.04 eV, or 6% of their mean size.", "parts_in_r²SCAN_eV": {"initial_state": 1.08, "screening": -0.39}, "alignment_and_images_included_in_r²SCAN_eV": 0.44, "reference_sites_in_r²SCAN": [{"is_this_atom's": true, "share": 0.75, "neighbours": "3 Si at 1.73 to 1.74 Å", "Bader_charge_e": -2.31, "shift_from_the_mean_eV": 0.1}, {"share": 0.25, "neighbours": "3 Si at 1.73 Å", "Bader_charge_e": -2.31, "shift_from_the_mean_eV": -0.3}]}, {"line": "Si 2p", "atom": "Si9", "which": "of the Si at and around the defect, the one with the largest initial-state shift, which is on or near a site of its own, 3.0 Å from the nearest part of the defect", "neighbours_in_r²SCAN": "4 N at 1.72 to 1.76 Å", "Bader_charge_in_r²SCAN_e": 3.09, "against": "the line of Si in the perfect crystal", "shift_eV": {"r²SCAN": 0.58, "HSE06": 0.6, "PBEsol": 0.57}, "agreement_between_methods": "The three methods agree on the sign. They span 0.03 eV, or 5% of their mean size.", "parts_in_r²SCAN_eV": {"initial_state": 0.63, "screening": -0.05}, "alignment_and_images_included_in_r²SCAN_eV": 0.42, "reference_sites_in_r²SCAN": [{"neighbours": "4 N at 1.73 to 1.74 Å", "Bader_charge_e": 3.08}]}], "structure_in_r²SCAN": {"shape": "One Ta lies on a 4-fold site of Si, with 5 N at 1.91 to 2.87 Å.", "largest_force_eV_per_Å": 0.02, "triplet_above_the_closed_shell_at_this_structure_and_k_point_eV": 3.31, "nearest_and_most_shifted_atoms": {"columns": "atom, x, y and z (Å from the defect's middle), Bader charge (e), and initial-state shift (eV; N 1s and Si 2p) from its own site in the perfect crystal, or for one of the defect's own atoms from its reference", "rows": ["Ta1 0.000 0.000 0.000 +2.50 –", "N2 -0.088 0.965 1.652 -2.01 +0.71", "N3 -0.089 0.965 -1.652 -2.01 +0.71", "N4 1.441 -1.262 -0.001 -2.00 +0.80", "N5 -1.540 -1.148 0.001 -1.99 +1.08", "N6 2.591 1.230 -0.001 -2.30 +1.02", "Si7 -0.073 -0.095 3.013 +3.09 +0.50", "Si8 -0.074 -0.094 -3.013 +3.09 +0.50", "Si9 2.982 -0.482 -0.002 +3.09 +0.63", "Si10 -0.283 2.685 -1.509 +3.08 +0.59", "Si11 -0.283 2.686 1.511 +3.08 +0.59", "Si12 1.140 -2.964 0.004 +3.09 +0.46", "N13 -1.111 2.999 0.001 -2.31 +0.77", "Si14 -2.315 -1.640 -1.492 +3.08 +0.60", "Si15 -2.314 -1.640 1.494 +3.08 +0.60", "N16 1.306 -1.133 2.900 -2.31 +0.61"]}, "primitive_cell_Å": ["0.0000 0.0000 -2.9061", "3.8027 -6.5865 0.0000", "-7.6055 0.0000 0.0000"], "supercell_matrix": [[0, 2, 1], [0, 1, -1], [-4, -1, 0]], "nearest_image_Å": 13.2}, "run_times": ["r²SCAN relaxation in VASP, with core levels and a triplet's single point (168 atoms): 594 s on 16 vCPUs (Intel Xeon).", "r²SCAN relaxation of the perfect cell in VASP, with core levels and Bader charges (168 atoms): 447 s on 16 vCPUs (AMD EPYC).", "r²SCAN single point in VASP, and its Bader charges in critic2, 2 runs (168 atoms): 256 to 265 s each on 16 vCPUs (AMD EPYC).", "r²SCAN single points without a core hole and with each, in VASP, from a semilocal warm-up, 3 runs (168 atoms): 382 to 740 s each on 16 vCPUs (AMD EPYC, Intel Xeon).", "HSE06 single point without a core hole, in VASP, from a semilocal warm-up, 2 runs (168 atoms): 684 to 945 s each on 16 vCPUs (AMD EPYC, Intel Xeon).", "HSE06 single point with a core hole, in VASP, from a semilocal warm-up, 5 runs (168 atoms): 684 to 1,068 s each on 16 vCPUs (AMD EPYC, Intel Xeon).", "PBEsol single points without a core hole and with each, in VASP, from a semilocal warm-up, 3 runs (168 atoms): 148 to 309 s each on 16 vCPUs (Intel Xeon).", "PBEsol single point without a core hole, in VASP, from a semilocal warm-up (168 atoms): 168 s on 16 vCPUs (AMD EPYC)."]}